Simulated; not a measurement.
{"about": "The threshold displacement energy is the least kinetic energy that one atom of a crystal has to be given for a defect to be left behind. It decides which ions and electrons damage the crystal in plasma etching, ion implantation and electron microscopy, and it depends strongly on the direction of the kick.", "case": "Ga, bonded to 4 P, in GaP (zinc blende structure), kicked in one direction (about 3° off [1 0 0], 53° from pointing at a bonded neighbour)", "series": ["Displacing Ga, bonded to 4 P, in GaP (zinc blende structure), as the kick's direction (indexed in cubic axes) changes", "Displacing an atom A, bonded to 4 X, in crystals AX of the zinc blende structure, with the kick's direction fixed (about 3° off [1 0 0], 53° from pointing at a bonded neighbour), as the crystal changes"], "method": "Born–Oppenheimer molecular dynamics in r²SCAN, in VASP (plane waves to 300 eV, the PAW files Ga, P, one mean-value k-point, no spin, and Gaussian smearing of 0.1 eV), in a cell of 144 atoms at the lattice constants of r²SCAN. One atom of the relaxed crystal is given the kick, and our own velocity Verlet integrator moves the atoms on VASP's forces. Friction on the half of the atoms that lie farthest from the kick stands in for the rest of the crystal. A trajectory ends once every atom is back on a site of its own element, though not necessarily its first one, or once the damage has stopped changing. What is left is then relaxed, and counts as damage if an atom is still out of place and the cell lies over 0.5 eV above the perfect one. The kick is raised in strides of 20%, or more while no atom gets far, and the first stride that leaves damage is halved. Where an atom first went over 1.8 bonds and came back, at under two thirds of the threshold, the kicks 9.5% on either side are tried too.", "limits": "The nuclei are classical and start at rest, with no thermal or zero-point motion, which would blur the threshold. The electrons stay in their lowest state without spin, so excited states and doping play no part. The cell as a whole is neutral, though a vacancy and an interstitial in it can take opposite charges. Damage counts as lasting if it's still there at the end, however small the barrier to its healing, so much of it may not survive at room temperature. A stronger kick doesn't always leave more damage, and a narrow window of damage can be missed between the kicks that were tried, or below them.", "tests_of_the_method": "The cell's size, the friction and the rules for ending a trajectory were tested without DFT, on 180 thresholds in eight classical models of Si, diamond, SiC, GaN, CdTe, quartz and MgO, against longer runs in cells of about 4,000 atoms with no friction, and with the damage relaxed in both. Of the thresholds for any damage, 60% were the same and 86% within 20%, but 8% differed by over a factor of 1.5, and those for a vacancy and an interstitial did about as well. In the same models a search in steps of 9.5% found a lower window of damage in a tenth of the cases, a median 30% lower. The PAW files' errors at short range are from two free atoms' energy in r²SCAN, in VASP at 400 eV, less that with all electrons, in PySCF. Of 24 relaxed vacancy–interstitial pairs that were drawn at random (in Al2O3, AlN, GaAs, Ge, MgO, Si3N4, SiC, SiGe, SiO2), and run for 0.5 ps at about 250 K, 24 lasted. ", "lab_check": "In tetrahedral semiconductors this method passed its check against measurements. It sets r²SCAN's least threshold for a vacancy and an interstitial, over 10 to 16 directions, against one study's least threshold for each atom, as measured by irradiation with electrons: Si in Si, 10.4 against 12.9 eV (−19%, Loferski and Rappaport, Phys. Rev. 111, 432 (1958)); Ge in Ge, 9.52 against 14.5 eV (−34%, Loferski and Rappaport, Phys. Rev. 111, 432 (1958)); C in diamond, 31.1 against 35 eV (−11%, Phys. Rev. B 14, 3690 (1976)); C in SiC (3C), 18 against 21 eV (−14%, Limoge, C. R. Physique 9, 370 (2008)); As in GaAs, 10.4 against 10 eV (+4%, Barry et al., IEEE Trans. Nucl. Sci. 37, 1726 (1990)); P in InP, 10.4 against 8 eV (+30%, Massarani and Bourgoin, Phys. Rev. B 34, 2470 (1986)); Ga in GaN, 23.7 against 19 eV (+25%, IEEE Trans. Nucl. Sci. (2002)). The median error is 19%, against a pass mark of 25%. Of the 13 pairs whose measured values differ by a factor of 1.5 or more, 11 are in the right order, against a mark of 80%, and the error in their log ratios is 32% of those ratios' size, against a mark of 50%. Our rule for an empty site was changed after InP's first results had been seen. That is 7 of the 14 atoms that were planned, and the rest were left out for their cost and their little use in chips. Indium in InP wasn't among them, as its two measurements disagree (3 to 4 eV, and 6.7), but our 10.4 eV is at least 55% over both, and with 6.7 the pairs' order would just miss its mark. Our damage may be among any element and has to last only a picosecond or less, whereas a measurement is put down to one element, and sees only defects that last far longer.", "crystal_in_r²SCAN": {"name": "GaP (zinc blende structure)", "axes_in_which_directions_are_indexed_Å": {"a": [5.467, 0.0, 0.0], "b": [0.0, 5.467, 0.0], "c": [0.0, 0.0, 5.467]}, "volume_per_atom_Å³": 20.42, "masses_Da": {"Ga": 69.72, "P": 30.97}, "shortest_distance_between_the_supercell's_images_Å": 15.9, "the_struck_atom's_bonds_Å": {"P": [2.37, 2.37, 2.37, 2.37]}, "the_struck_atom's_Bader_charge": 0.8, "mean_Bader_charges": {"Ga": 0.8, "P": -0.8}}, "direction": {"name": "about 3° off [1 0 0], 53° from pointing at a bonded neighbour", "unit_vector": [0.999, 0.008, -0.052], "atoms_near_its_line": [{"element": "P", "ahead_Å": 1.31, "aside_Å": 1.97}, {"element": "P", "ahead_Å": 1.42, "aside_Å": 1.89}, {"element": "P", "ahead_Å": 4.01, "aside_Å": 2.11}, {"element": "P", "ahead_Å": 4.18, "aside_Å": 1.76}]}, "threshold_displacement_energy_in_r²SCAN": {"for_any_lasting_damage": {"eV": 18.0, "between_eV": [17.2, 18.8]}, "for_a_vacancy_and_an_interstitial": {"eV": 18.0, "between_eV": [17.2, 18.8]}, "about": "Each is the middle of the two kicks that it lies between. The second needs an empty site: one that is left over when as many sites as possible are each given an atom of their own, within 0.8 of their shortest bond, or 0.65 for an atom of another element that has a nearer site. The second is usually sought up to three times the first, or 153 eV. The first also counts switched bonds and swapped atoms, if they cost over 0.5 eV. Either counts damage among any of the crystal's elements, and not only the struck one."}, "kicks_tried_in_r²SCAN": [{"kick_eV": 6.91, "outcome": "no damage: the crystal healed", "farthest_move_of_the_struck_atom_Å": 2.37, "most_kinetic_energy_of_another_atom_eV": 0.9, "fs": 345, "steps": 73, "drift_in_energy_as_percent_of_the_kick": 0.6}, {"kick_eV": 8.29, "outcome": "no damage: the crystal healed", "farthest_move_of_the_struck_atom_Å": 2.79, "most_kinetic_energy_of_another_atom_eV": 0.8, "fs": 357, "steps": 77, "drift_in_energy_as_percent_of_the_kick": 0.8}, {"kick_eV": 9.95, "outcome": "no damage: the crystal healed", "farthest_move_of_the_struck_atom_Å": 3.1, "most_kinetic_energy_of_another_atom_eV": 0.8, "fs": 362, "steps": 81, "drift_in_energy_as_percent_of_the_kick": 0.6}, {"kick_eV": 11.9, "outcome": "no damage: the crystal healed", "farthest_move_of_the_struck_atom_Å": 3.38, "most_kinetic_energy_of_another_atom_eV": 0.9, "fs": 387, "steps": 89, "drift_in_energy_as_percent_of_the_kick": 0.3}, {"kick_eV": 14.3, "outcome": "no damage: the crystal healed", "farthest_move_of_the_struck_atom_Å": 3.64, "most_kinetic_energy_of_another_atom_eV": 1.0, "fs": 442, "steps": 103, "drift_in_energy_as_percent_of_the_kick": -1.0}, {"kick_eV": 17.2, "outcome": "no damage: the crystal healed", "farthest_move_of_the_struck_atom_Å": 3.87, "most_kinetic_energy_of_another_atom_eV": 2.4, "fs": 604, "steps": 139, "drift_in_energy_as_percent_of_the_kick": -1.0}, {"kick_eV": 18.8, "outcome": "damage (empty sites: 1 Ga; atoms between sites or sharing one: 1 Ga)", "farthest_move_of_the_struck_atom_Å": 5.46, "most_kinetic_energy_of_another_atom_eV": 3.4, "stored_energy_eV": 6.95, "fs": 664, "steps": 151, "drift_in_energy_as_percent_of_the_kick": -1.1}, {"kick_eV": 20.6, "outcome": "damage (empty sites: 1 Ga; atoms between sites or sharing one: 1 Ga)", "farthest_move_of_the_struck_atom_Å": 5.59, "most_kinetic_energy_of_another_atom_eV": 4.7, "stored_energy_eV": 6.95, "fs": 583, "steps": 141, "drift_in_energy_as_percent_of_the_kick": -1.5}], "course_of_the_weakest_damaging_kick_in_r²SCAN": {"kick_eV": 18.8, "columns": ["fs", "the struck atom's distance from its site, Å", "its kinetic energy, eV", "the cell's potential energy, eV"], "rows": [[6.01, 0.43, 17.85, 0.94], [7.61, 0.54, 17.34, 1.43], [12.57, 0.88, 15.55, 2.97], [17.82, 1.21, 13.95, 4.0], [27.12, 1.77, 12.33, 4.89], [38.94, 2.44, 10.98, 6.17], [59.41, 3.43, 5.39, 10.5], [86.4, 3.95, 0.07, 12.35], [132.57, 3.86, 0.11, 13.61], [194.89, 3.49, 0.02, 13.65], [294.03, 3.88, 0.3, 12.53], [434.9, 5.42, 0.05, 11.13], [654.04, 4.92, 0.03, 10.86]], "highest_potential_energy": {"eV": 13.94, "as_percent_of_the_kick": 74, "fs": 205.3, "the_struck_atom's_distance_from_its_site_Å": 3.47}, "most_kinetic_energy_of_another_atom": {"element": "Ga", "eV": 3.35, "fs": 86.4}, "closest_approaches_Å": {"Ga–Ga": 1.95, "Ga–P": 2.0, "P–P": 2.43}, "error_of_the_PAW_files_for_two_free_atoms_that_close_as_percent_of_the_kick": {"Ga–Ga": -0.1, "Ga–P": 0.3}}, "what_it_leaves_in_r²SCAN": {"kick_eV": 18.8, "the_struck_atom_ends": "on another site of its own element, 5.3 Å from its start", "empty_sites": [{"element": "Ga", "from_the_struck_atom's_site_Å": 0.0}], "atoms_out_of_place": 1, "those_atoms": [{"atom": "another Ga (number 26)", "moved_Å": 2.71, "nearest_site": "P", "from_that_site_Å": 2.35, "from_the_nearest_empty_site_or_its_periodic_image_Å": 8.17, "neighbours_Å": [["P", 2.38], ["P", 2.39], ["P", 2.4], ["P", 2.4], ["Ga", 2.89], ["Ga", 2.89], ["Ga", 2.9], ["Ga", 2.9]]}], "atoms_that_took_a_like_atom's_site": 1, "stored_energy_eV": 6.95, "stored_as_percent_of_the_kick": 37}, "energies_by_method": {"about": "Single points in VASP, without spin, on the r²SCAN structures from the kick of 18.8 eV, each less the perfect cell's energy in the same method. They show how far the methods agree on the energies behind the threshold, and aren't thresholds themselves.", "potential_energy_of_its_highest_frame": {"r²SCAN": {"eV": 13.94}, "PBEsol": {"eV": 12.34, "percent_over_r²SCAN": -11.5}, "RPBE": {"eV": 12.71, "percent_over_r²SCAN": -8.8}, "HSE06": {"eV": 14.2, "percent_over_r²SCAN": 1.9}, "with_other_settings": {"r²SCAN on four k-points": {"eV": 14.01, "percent_over_r²SCAN": 0.5}}, "the_methods_agree_on_its_sign": true}, "energy_stored_in_the_relaxed_damage": {"r²SCAN": {"eV": 6.95}, "PBEsol": {"eV": 6.03, "percent_over_r²SCAN": -13.2}, "RPBE": {"eV": 6.16, "percent_over_r²SCAN": -11.3}, "HSE06": {"eV": 7.13, "percent_over_r²SCAN": 2.6}, "with_other_settings": {"r²SCAN on four k-points": {"eV": 7.01, "percent_over_r²SCAN": 0.9}}, "the_methods_agree_on_its_sign": true}, "spin": "In r²SCAN, a start from parallel moments on the atoms around the damage finds no lower state with spin."}, "projectiles_from_r²SCAN's_threshold_for_any_damage": {"about": "The least energy with which each could hand a free atom of this element 18.0 eV, in one head-on collision. These aren't a real ion's thresholds: it loses energy on its way in and pushes on several atoms at once, but in a compound can hand on more by way of another element's atom.", "ions_eV": {"H": 320.0, "He": 87.6, "B": 38.7, "F": 26.7, "Ar": 19.4, "As": 18.0, "Xe": 19.9}, "electron_keV": 409.0}, "structures": {"about": "Lengths are in Å, positions are Cartesian, and atoms are counted from 0.", "primitive_cell": {"symbols": ["Ga", "P"], "cell": [[0.0, 2.7334, 2.7334], [2.7334, 0.0, 2.7334], [2.7334, 2.7334, 0.0]], "positions": [[5.4668, 5.4668, 5.4668], [1.3667, 1.3667, 1.3667]]}, "struck_atom_of_the_primitive_cell": 0, "supercell_in_primitive_vectors": [[-5, 2, 2], [-2, 5, -1], [2, 1, -5]], "struck_atom_of_the_supercell": {"number": 0, "starts_at": [19.134, -5.467, 2.733]}, "supercell_after_the_kick_of_18.8_eV": {"symbols": ["Ga", "P", "Ga", "P", "Ga", "P", "Ga", "P", "Ga", "P", "Ga", "P", "Ga", "P", "Ga", "P", "Ga", "P", "Ga", "P", "Ga", "P", "Ga", "P", "Ga", "P", "Ga", "P", "Ga", "P", "Ga", "P", "Ga", "P", "Ga", "P", "Ga", "P", "Ga", "P", "Ga", "P", "Ga", "P", "Ga", "P", "Ga", "P", "Ga", "P", "Ga", "P", "Ga", "P", "Ga", "P", "Ga", "P", "Ga", "P", "Ga", "P", "Ga", "P", "Ga", "P", "Ga", "P", "Ga", "P", "Ga", "P", "Ga", "P", "Ga", "P", "Ga", "P", "Ga", "P", "Ga", "P", "Ga", "P", "Ga", "P", "Ga", "P", "Ga", "P", "Ga", "P", "Ga", "P", "Ga", "P", "Ga", "P", "Ga", "P", "Ga", "P", "Ga", "P", "Ga", "P", "Ga", "P", "Ga", "P", "Ga", "P", "Ga", "P", "Ga", "P", "Ga", "P", "Ga", "P", "Ga", "P", "Ga", "P", "Ga", "P", "Ga", "P", "Ga", "P", "Ga", "P", "Ga", "P", "Ga", "P", "Ga", "P", "Ga", "P", "Ga", "P", "Ga", "P"], "cell": [[10.9336, -8.2002, -8.2002], [10.9336, -8.2002, 8.2002], [-10.9336, -8.2002, 8.2002]], "positions": [[24.41, -5.47, 2.73], [15.05, -9.55, -1.35], [19.08, -8.11, 5.37], [15.04, -12.29, 1.38], [19.21, -10.83, 8.09], [15.04, -15.04, 4.09], [21.86, -8.17, 8.17], [17.77, -12.29, 4.09], [19.28, -13.67, 10.93], [15.05, -17.78, 6.82], [13.68, -2.73, -0.01], [9.57, -6.84, -4.11], [13.69, -5.47, 2.74], [9.56, -9.58, -1.38], [16.46, -2.8, 2.67], [12.31, -6.83, -1.37], [13.68, -8.21, 5.47], [9.57, -12.31, 1.36], [16.45, -5.53, 5.4], [12.31, -9.57, 1.37], [13.63, -10.94, 8.21], [9.57, -15.03, 4.11], [16.4, -8.17, 8.18], [12.29, -12.3, 4.1], [19.13, -5.46, 8.17], [15.03, -9.55, 4.08], [16.37, -13.66, 10.94], [9.56, -17.75, 6.85], [16.4, -10.77, 10.94], [12.28, -15.01, 6.82], [19.14, -8.17, 10.92], [15.01, -12.27, 6.8], [13.63, -16.39, 13.66], [9.57, -20.49, 9.57], [10.96, -2.72, 2.72], [6.86, -6.86, -1.41], [8.27, -8.31, 5.58], [4.1, -12.31, 1.36], [10.96, -5.48, 5.48], [6.86, -9.61, 1.33], [13.68, -2.76, 5.44], [9.6, -6.86, 1.34], [8.15, -11.03, 8.29], [4.1, -15.02, 4.11], [10.92, -8.23, 8.23], [6.83, -12.31, 4.11], [13.67, -5.48, 8.19], [9.58, -9.58, 4.1], [16.41, -2.78, 8.17], [12.31, -6.83, 4.1], [10.84, -11.0, 11.02], [6.84, -15.02, 6.87], [13.66, -8.18, 10.95], [9.56, -12.31, 6.86], [16.4, -5.47, 10.93], [12.29, -9.57, 6.83], [10.84, -13.58, 13.61], [6.84, -17.73, 9.58], [13.55, -10.82, 13.78], [9.43, -14.9, 9.7], [5.46, -5.46, 5.63], [1.35, -9.57, 1.39], [8.22, -2.71, 5.49], [4.08, -6.85, 1.35], [10.93, -0.01, 5.46], [6.83, -4.09, 1.35], [5.47, -8.22, 8.23], [1.36, -12.3, 4.1], [8.21, -5.48, 8.23], [4.07, -9.6, 4.13], [10.93, -2.74, 8.19], [6.84, -6.85, 4.11], [8.2, -8.23, 10.94], [4.1, -12.31, 6.85], [10.93, -5.47, 10.93], [6.83, -9.6, 6.87], [13.66, -2.76, 10.92], [9.58, -6.83, 6.85], [8.27, -11.01, 13.59], [4.12, -15.02, 9.57], [10.93, -8.2, 13.68], [6.93, -12.43, 9.7], [13.67, -5.45, 13.67], [9.56, -9.6, 9.58], [10.93, -10.92, 16.4], [6.93, -14.9, 12.17], [5.48, 0.05, 5.5], [1.3, -4.08, 1.35], [8.2, 2.73, 5.5], [4.07, -1.34, 1.34], [2.73, -5.45, 8.23], [-1.38, -9.54, 4.09], [5.48, -2.7, 8.25], [1.3, -6.85, 4.12], [8.27, 0.07, 8.27], [4.08, -4.08, 4.12], [2.74, -8.21, 10.92], [-1.36, -12.3, 6.82], [5.47, -5.47, 10.93], [1.36, -9.57, 6.83], [8.2, -2.7, 10.93], [4.07, -6.86, 6.87], [10.84, 0.07, 10.84], [6.86, -4.07, 6.87], [5.48, -8.23, 13.62], [1.38, -12.3, 9.57], [8.21, -5.46, 13.63], [4.1, -9.58, 9.58], [10.92, -2.7, 13.63], [6.83, -6.84, 9.58], [8.22, -8.22, 16.38], [4.12, -12.31, 12.3], [10.96, -5.45, 16.39], [6.84, -9.61, 12.29], [8.21, -10.97, 19.14], [4.1, -15.02, 15.02], [5.46, 5.44, 5.49], [1.36, 1.37, 1.37], [2.74, 0.03, 8.23], [-1.5, -4.24, 3.97], [5.52, 2.8, 8.27], [1.35, -1.36, 4.08], [0.0, -5.47, 10.93], [-4.11, -9.53, 6.8], [2.73, -2.73, 10.95], [-1.37, -6.82, 6.81], [5.52, 0.07, 11.0], [1.35, -4.12, 6.85], [2.73, -5.48, 13.64], [-1.36, -9.55, 9.57], [5.47, -2.71, 13.64], [1.36, -6.83, 9.57], [2.62, -8.31, 16.3], [-1.34, -12.28, 12.32], [5.46, -5.48, 16.24], [1.37, -9.56, 12.3], [5.46, -8.36, 19.12], [1.37, -12.3, 15.04], [0.03, -0.01, 10.95], [-4.09, -4.11, 6.79], [-0.01, -2.77, 13.7], [-4.1, -6.82, 9.56], [-0.09, -5.56, 16.46], [-4.07, -9.53, 12.33]]}}, "run_times": ["r²SCAN relaxation of the crystal's own cell in VASP (2 atoms): 31 s on 16 vCPUs (AMD EPYC).", "r²SCAN relaxation in VASP (144 atoms): 185 s on 32 vCPUs (AMD EPYC).", "a leg of a r²SCAN trajectory in VASP, 10 runs (144 atoms): 505 to 3,680 s each on 32 vCPUs (AMD EPYC, Intel Xeon).", "r²SCAN relaxation after a trajectory, in VASP, 2 runs (144 atoms): 255 to 389 s each on 32 vCPUs (AMD EPYC).", "single points in VASP (r²SCAN, PBEsol, RPBE), 3 runs (144 atoms): 109 to 171 s each on 32 vCPUs (AMD EPYC, Intel Xeon).", "single point in VASP (r²SCAN), 4 runs (144 atoms): 192 to 291 s each on 32 vCPUs (AMD EPYC, Intel Xeon).", "single points in VASP (r²SCAN, HSE06), 3 runs (144 atoms): 1,074 to 1,564 s each on 32 vCPUs (AMD EPYC, Intel Xeon).", "r²SCAN single point in VASP, with Bader's charges by critic2 (144 atoms): 121 s on 32 vCPUs (AMD EPYC)."]}